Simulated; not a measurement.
{"formula": "CaHfO3", "space_group": "P4mm", "property": "relaxed structure and formation energy", "method": {"name": "r²SCAN", "program": "dft", "known_error": "On oxides and halides in our tests, it missed measured formation enthalpies by 0.07 eV per atom and volumes by 1% on average. Its competing phases and elements may have used one too. Put on one zero, their energies agreed within 0.13 meV per atom in nine of ten, but about one magnetic run in fifty ended in another state."}, "notes": ["The values with spin–orbit coupling rest on a further run, with no atom moved. All the others leave it out.", "The hull is built from a list of measured and predicted phases of these elements, in the same method. Most of those were relaxed by a learned potential and then loosely by DFT, which in a few left the potential's cell as it was.", "In our tests the cohesive energies of 22 transition metals missed by 0.4 eV per atom on average, and a compound carries its elements' errors in proportion.", "A label such as O1 counts that element's sites, in the structure's order.", "The formation energy is relative to fcc Ca, hcp Hf and O₂ molecules.", "The gap in r²SCAN is typically 20 to 30% too narrow, by our tests."], "caution": "Some of these results are doubtful; see the notes after them.", "structure": {"cell": {"a": 4.041, "c": 4.233}, "sites": [["Ca", "1a", 0, 0, 0], ["Hf", "1b", 0.5, 0.5, 0.6009], ["O", "1b", 0.5, 0.5, 0.136], ["O", "2c", 0.5, 0, 0.6801]], "relaxed_in": "r²SCAN", "before_relaxation": {"source": "a guess, made by putting other elements into a known structure and scaling its cell", "space_group": "P4mm", "cell": {"a": 4.059, "c": 4.092}, "sites": [["Ca", "1a", 0, 0, 0], ["Hf", "1b", 0.5, 0.5, 0.478], ["O", "1b", 0.5, 0.5, 0.021], ["O", "2c", 0.5, 0, 0.512]]}}, "values": {"formation_energy_eV_per_atom": -3.523, "energy_above_hull_meV_per_atom": 131, "cohesive_energy_eV_per_atom": 6.92, "band_gap_eV": 4.33, "gap_is_direct": false, "least_direct_gap_eV": 4.7, "density_g_per_cm3": 6.4, "volume_Å3_per_atom": 13.83, "magnetic_order": "none", "formation_energy_with_spin_orbit_eV_per_atom": -3.521, "band_gap_with_spin_orbit_eV": 4.33, "least_direct_gap_with_spin_orbit_eV": 4.67, "dimensions_of_bonding": 3, "is_polar": true, "nearest_neighbours_Å": {"Hf–O": 1.97, "Ca–O": 2.43}, "neighbours": {"Ca": "8 O (4 at 2.43 and 4 at 2.91 Å)", "Hf": "6 O (1 at 1.97, 4 at 2.05 and 1 at 2.27 Å) [HfO₆ octahedron, uneven bonds, angles 81 to 99°]", "O1": "2 Hf at 1.97 and 2.27 Å (180° apart) and 4 Ca at 2.91 Å", "O2": "2 Hf at 2.05 Å (161° apart) and 2 Ca at 2.43 Å"}, "shortest_distances_of_other_pairs_Å": {"Ca–Hf": 3.32}, "lowest_mixture_of_other_formulas": [{"formula": "Ca2HfO4", "space_group": "Pbam", "share_of_atoms": 0.583, "formation_energy_eV_per_atom": -3.527, "structure_is_from": "the Materials Project"}, {"formula": "Ca2Hf7O16", "space_group": "R-3", "share_of_atoms": 0.417, "formation_energy_eV_per_atom": -3.739, "structure_is_from": "the Materials Project"}], "energy_above_that_mixture_meV_per_atom": 93}, "measured": ["Measured on CaHfO3 (Pnma): formation enthalpy -433 kcal/mol (298 K).", "Measured on CaHfO3 (Pnma): formation enthalpy -425.1 kcal/mol (298 K)."], "notes_on_the_results": {"notes": ["DFT reaches this structure both by itself and after a learned potential has taken the relaxation's first steps. No distortion of lower symmetry was looked for, except any that an order of spins or orbitals brings, so the crystal may be unstable against one.", "The crystal's relaxation moved far from the starting structure.", "Through its 8 O, Ca shares faces with 4 Ca and 4 Hf, and corners with 4 Ca and 4 Hf. Through its 6 O, Hf shares faces with 4 Ca, and corners with 4 Ca and 6 Hf (Hf–O–Hf 161 to 180°).", "The crystal lies 131 meV per atom above another structure of this formula, one from the Materials Project in space group Pnma. That structure has a formation energy of −3.654 eV per atom and 12.7 Å³ per atom, and is listed with 20 atoms in its primitive cell. On its own mesh of k-points, that structure's gap is 5.0 eV in r²SCAN.", "No moments survive from a start with parallel spins.", "The band gap is indirect, from R to Γ. The least direct gap lies at Γ."]}, "run_times": {"relaxation_and_ground_state": ["The learned potential PET-MAD, first guess at the structure, which DFT may not use (5 atoms): 9 s on 4 vCPUs (Intel Xeon).", "r²SCAN single point, 4 runs (5 atoms): from 5 s (5×5×5 k-mesh) to 8 s (588 k-points) on 4 vCPUs (AMD EPYC), summing to 28 s.", "r²SCAN relaxation, 2 runs (5 atoms): 7 s (128 k-points, 5 steps) and 10 s (5×5×5 k-mesh, 7 steps) on 4 vCPUs (AMD EPYC).", "r²SCAN single point with band energies, 2 runs (5 atoms, 128 k-points): 6 s (bands at 14 k-points) and 9 s (bands at 99 k-points) on 4 vCPUs (AMD EPYC).", "r²SCAN+SOC single point with band energies (5 atoms, 5×5×5 k-mesh, bands at 11 k-points): 10 s on 4 vCPUs (AMD EPYC).", "Together these used 5.3 vCPU-minutes."]}}